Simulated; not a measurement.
{"formula": "MgZnSe2", "space_group": "P-4m2", "property": "self-trapping of a carrier as a small polaron", "of": {"carrier": "hole"}, "method": {"name": "r²SCAN+rVV10 supercell at one k-point, searched from several distortions in PBEsol, with the carrier's self-interaction avoided by taking its energy from an orbital of the distorted, neutral cell and its forces from a run with a twentieth of it, and corrected for the cell's size", "program": "VASP 6.6.1, with our DFT code for the permittivities, and pydefect 0.10.1 for the correction", "known_error": "In 34 cases in oxides and halides, of which only three were free holes, it agreed with measurement on whether a carrier traps itself."}, "notes": ["A starting distortion around a single atom was calculated for Se, and for no other element.", "The remaining notes are on the crystal's structure and ground state.", "The gap in r²SCAN+rVV10 is typically 20 to 30% too narrow, by our tests."], "caution": "The crystal's structure or ground state is in some doubt; see the notes after the results.", "structure": {"cell": {"a": 4.08, "c": 5.817}, "sites": [["Mg", "1a", 0, 0, 0], ["Zn", "1c", 0.5, 0.5, 0.5], ["Se", "2g", 0, 0.5, 0.2629]], "relaxed_in": "r²SCAN+rVV10", "starting_structure": "an ordered model of a disordered alloy, made by putting other elements into a structure from the Materials Project or the Crystallography Open Database and relaxing it with the learned potential PET-OMat"}, "values": {"trapping_energy_eV": 0.0}, "ground_state": {"method": "r²SCAN+rVV10", "program": "our DFT code", "energy_above_hull_meV_per_atom": 30, "magnetic_order": "none"}, "notes_on_the_results": {"notes": ["The supercell has 48 atoms, and its images lie 10.8 Å apart. In that cell, at one mean-value k-point, away from Γ, VASP relaxed three starting distortions with PBEsol, and then with r²SCAN+rVV10 the two lowest that stayed localised. In r²SCAN+rVV10, at that k-point, the undistorted cell's highest filled orbital is 84% on Se and 14% on Zn, counting only what lies within spheres about the atoms.", "No self-trapped hole was found. Held on a pair of Se that were 4.08 Å apart, it costs 0.14 eV more than a free hole at the valence-band top, and is on the verge of spreading out. So the trapping energy is given as 0. A large polaron, wider than the cell, isn't ruled out.", "The remaining notes are on the crystal's structure and ground state.", "Another structure of this formula, one from Alexandria in space group Pna2_1, lies 6 meV per atom below the crystal."]}, "run_times": {"this_property": ["Our DFT code, r²SCAN single point, 2 runs (4 atoms): 5 s (96 k-points) and 6 s (392 k-points) on 4 vCPUs (AMD EPYC).", "Our DFT code, r²SCAN single point with band energies, 2 runs (4 atoms, 96 k-points): 4 s (bands at 3 k-points) and 8 s (bands at 78 k-points) on 4 vCPUs (AMD EPYC).", "Our DFT code, r²SCAN DFPT Γ-point phonons, permittivity and Born charges with their ground state (4 atoms, 150 k-points, further k-points of its own for the field's response): 31 s on 4 vCPUs (AMD EPYC).", "pydefect, finite-size charge corrections, 5 runs: 2 to 3 s each on 4 vCPUs (Intel Xeon), summing to 12 s."]}}